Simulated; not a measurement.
{"formula": "NpPt5Si", "space_group": "P4/mmm", "property": "Mössbauer parameters", "of": {"nucleus": "237Np"}, "method": {"name": "r²SCAN", "program": "dft", "known_error": "In our tests its isomer shifts missed 6 measured ones by 6 mm/s on average, of a range of 92."}, "notes": ["The parameters are for atoms at rest. They are calculated with harder PAW data than usual. Velocities are for the γ ray of 59.54 keV. The coupling is eQVzz, for the ground level's tabulated quadrupole moment Q of +3886 mb (Stone, IAEA, INDC(NDS)-0833, 2021).", "The isomer shift is against NpAl₂, from the density at the nucleus by a straight line that is fitted to the measured shifts of 6 sites. So few sites, of which only one is in a metal, make the known error itself unsure. The one of Np(VI) was missed by 16 mm/s when it was left out of the fit. We haven't compared this nucleus's calculated couplings with measured ones.", "Spin–orbit coupling is left out, which can move the gradients at and beside Np and Pt. In our tests it moved some heavy elements' by next to nothing, and Bi's in Bi₂Se₃ by over half.", "The gradients are those of the magnetic state, whose order, uneven filling of the orbitals or slight distortion can give a site a gradient or an asymmetry that the structure's symmetry forbids.", "The remaining notes are on the crystal's structure and ground state.", "A partly filled 5f shell has several states in r²SCAN, and a calculation can end in one that is up to 0.1 eV per atom above the lowest, with another gap and another ranking of the magnetic orders. In our tests, r²SCAN's volumes for metals with moments on uranium, plutonium or americium ran from 6% too small to 15% too large.", "The ground state's moments on neptunium are the spins alone, without the orbital moments that spin–orbit coupling brings. The real moments on neptunium, and their order, may be quite different, and in many such metals they vanish.", "DFT can miss strong correlation in the 5f bands of neptunium, so the real states at the Fermi level may be quite different.", "r²SCAN can give a metal moments that are too large, or that the real one lacks, and can choose the wrong order."], "caution": "The crystal's structure or ground state is in some doubt; see the notes after the results.", "values": {"sites": {"Np": {"isomer_shift_mm_per_s": -20, "quadrupole_coupling_mm_per_s": null}}}, "structure": {"cell": {"a": 4.06, "c": 7.154}, "sites": [["Np", "1a", 0, 0, 0], ["Pt", "1c", 0.5, 0.5, 0], ["Pt", "4i", 0, 0.5, 0.2999], ["Si", "1d", 0.5, 0.5, 0.5]], "relaxed_in": "r²SCAN", "starting_structure": "a guess, made by putting other elements into another crystal's structure, and relaxing or resizing it with learned potentials"}, "ground_state": {"method": "r²SCAN", "program": "dft", "energy_above_hull_meV_per_atom": 0, "magnetic_order": "antiferromagnetic", "kind_of_order_is_decided_in_this_method": false}, "notes_on_the_results": {"notes": ["At Np the calculation gives a quadrupole coupling eQVzz of −9.57 mm/s, from Vzz = −4.89 along c and η = 0, with Vzz in 10²¹ V/m².", "No quadrupole coupling is given as a value, since the f shell may be partly filled, and this calculation can't be relied on for which of its orbitals are filled.", "No hyperfine field is given, since at Np it usually comes mostly from the 5f electrons' orbital moment, which needs spin–orbit coupling.", "The remaining notes are on the crystal's structure and ground state.", "The magnetic order is undecided, since the lowest states are too close to rank with confidence.", "Spin–orbit coupling takes the ground state's density of states at the Fermi level from 0.41 to 0.01 per eV per atom."]}, "run_times": {"this_property": ["r²SCAN single point with electric field gradients, 2 runs (14 atoms, spin-polarised, 800 eV cutoff): 82 s (392 k-points) and 1.9 min (768 k-points) on 16 vCPUs (Intel Xeon)."]}}